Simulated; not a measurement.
{"formula": "SnV5(PO4)6", "space_group": "P1", "property": "Bader charges", "method": {"name": "r²SCAN+U (U = 1 eV on V), with Bader's analysis of the density", "program": "our DFT code", "known_error": "In our tests on over 100 crystals, our DFT code's and VASP's mean charges of an element differed by 0.01 e in the median, and by about 0.3 e at most, in perchlorates, where our DFT code's match a calculation with all the electrons."}, "notes": ["Sites are numbered by element in the order of the structure's list, and are given only where an element's atoms differ by 0.05 e or more.", "A Bader charge is not an oxidation state: in a salt it's usually smaller, and in an alloy it also counts how the atoms share the space.", "Our own script averages the atoms' charges, and gives any maximum of the density on a bond between two like atoms of a non-metal or metalloid to those atoms.", "Electrons between the atoms, as in an electride, count as an atom's unless the density has a maximum there.", "The values leave out spin–orbit coupling.", "The remaining notes are on the crystal's structure and ground state.", "r²SCAN+U can choose the wrong magnetic order, or give one to a crystal that really has none.", "With a U, an order of the d orbitals can distort a crystal far more than it really does."], "caution": "The crystal's structure or ground state is in some doubt; see the notes after the results.", "structure": {"cell": {"a": 8.462, "b": 8.473, "c": 8.501, "alpha": 60.76, "beta": 60.96, "gamma": 60.88}, "sites": [["Sn", "1a", 0, 0, 0], ["V", "1a", 0.1476, 0.1465, 0.147], ["V", "1a", 0.2872, 0.2821, 0.288], ["V", "1a", 0.4992, 0.5007, 0.5006], ["V", "1a", 0.6453, 0.6418, 0.644], ["V", "1a", 0.7888, 0.782, 0.7844], ["P", "1a", 0.1006, 0.6821, 0.3943], ["P", "1a", 0.1941, 0.5965, 0.891], ["P", "1a", 0.3971, 0.0987, 0.6852], ["P", "1a", 0.5988, 0.8888, 0.1922], ["P", "1a", 0.6858, 0.3951, 0.0998], ["P", "1a", 0.8894, 0.1886, 0.5959], ["O", "1a", 0.0372, 0.6459, 0.8216], ["O", "1a", 0.0492, 0.203, 0.4005], ["O", "1a", 0.0879, 0.8852, 0.2364], ["O", "1a", 0.1421, 0.5313, 0.3212], ["O", "1a", 0.1615, 0.7495, 0.9595], ["O", "1a", 0.2067, 0.3993, 0.0501], ["O", "1a", 0.2377, 0.0847, 0.887], ["O", "1a", 0.253, 0.6422, 0.4662], ["O", "1a", 0.3213, 0.1405, 0.5359], ["O", "1a", 0.3942, 0.5817, 0.7344], ["O", "1a", 0.4018, 0.0496, 0.2088], ["O", "1a", 0.4641, 0.2536, 0.6469], ["O", "1a", 0.5366, 0.3231, 0.1361], ["O", "1a", 0.5528, 0.8983, 0.7024], ["O", "1a", 0.5806, 0.7303, 0.3916], ["O", "1a", 0.6469, 0.4622, 0.2532], ["O", "1a", 0.6465, 0.8269, 0.0327], ["O", "1a", 0.7065, 0.5521, 0.8985], ["O", "1a", 0.7318, 0.3881, 0.5819], ["O", "1a", 0.7527, 0.9536, 0.1658], ["O", "1a", 0.8235, 0.0307, 0.6413], ["O", "1a", 0.8898, 0.2363, 0.0831], ["O", "1a", 0.8997, 0.699, 0.5488], ["O", "1a", 0.9573, 0.1544, 0.7505]], "relaxed_in": "r²SCAN+U (U = 1 eV on V)", "starting_structure": "a calculated one from the Materials Project"}, "values": {"mean_charges_e": {"Sn": 2.74, "V": 1.98, "P": 3.91, "O": -1.5}, "charges_of_unlike_sites_e": {"V1": 1.77, "V2": 2.07, "V3": 2.11, "V4": 1.87, "V5": 2.07}, "mean_basin_volumes_Å3": {"Sn": 9.6, "V": 9.0, "P": 2.8, "O": 15.1}}, "ground_state": {"method": "r²SCAN+U", "program": "our DFT code", "energy_above_hull_meV_per_atom": 48, "magnetic_order": "ferrimagnetic", "kind_of_order_is_decided_in_this_method": false}, "notes_on_the_results": {"notes": ["The remaining notes are on the crystal's structure and ground state.", "The crystal's structure is within 0.1 Å of space group R3.", "The crystal's relaxation began in space group R3 with 36 atoms in the primitive cell, and didn't keep that symmetry.", "The magnetic order is undecided, since the lowest states are too close to rank with confidence.", "The ground state's Fermi level lies about 0.1 eV below a gap of about 1.2 eV, with 1 hole between them for every 36 atoms.", "The crystal comes out as a metal with its U, which suits insulators: a U favours moments, and an order of charges or orbitals that would open a gap can be missed."]}, "run_times": {"this_property": ["Our DFT code, r²SCAN+U single point with Bader charges (36 atoms, 6×6×6 k-mesh, spin-polarised): 7.2 min on 16 vCPUs (AMD EPYC)."]}}